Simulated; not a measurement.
{"formula": "TaVFe4", "space_group": "F-43m", "property": "magnetocrystalline anisotropy and orbital moments", "method": {"name": "r²SCAN with spin–orbit coupling, by second variation with a local stand-in for r²SCAN's exchange–correlation kernel in the spins' response", "program": "dft", "known_error": "We haven't tested its orbital moments against measurements."}, "notes": ["Orbital moments are means over a site's atoms, within atomic spheres, in second variation, and positive where parallel to the atom's spin.", "The finest k-mesh has 512 points, with 55 empty bands and a smearing of 0.1 eV.", "The remaining notes are on the crystal's structure and ground state.", "r²SCAN puts the magnetic metals Cr, Fe and Co too low in energy beside many of their compounds, so one that has been made can seem unstable, most of all where that element is among its competing phases.", "r²SCAN can give a metal moments that are too large, or that the real one lacks, and can choose the wrong order."], "structure": {"cell": {"a": 6.761}, "sites": [["Ta", "4a", 0, 0, 0], ["V", "4c", 0.25, 0.25, 0.25], ["Fe", "16e", 0.6248, 0.6248, 0.6248]], "relaxed_in": "r²SCAN", "starting_structure": "a calculated one from the Alexandria database"}, "values": {"anisotropy_constant_MJ_per_m3": null, "spin_magnetisation_T": 0.85, "orbital_moments_μB": {"spins along a": {"Ta": -0.038, "V": -0.103, "Fe": 0.066}}}, "ground_state": {"method": "r²SCAN", "program": "dft", "energy_above_hull_meV_per_atom": 100, "magnetic_order": "ferrimagnetic"}, "notes_on_the_results": {"notes": ["In the calculated order, spins are parallel out to 2.39 Å, and opposed in all of the Fe–V pairs at 2.80 Å. The real crystal's pattern can be another.", "Spin–orbit coupling is added to the collinear state by second variation. In r²SCAN the spin moments within atomic spheres are Ta −0.56, V −1.94, Fe 2.24 μB.", "The crystal and its order are cubic, so to second order in the coupling no direction is favoured. The fourth-order constant that is left isn't calculated. In a metal it is usually some hundredths of a MJ/m³, but can be much more where an atom has a large orbital moment."]}, "run_times": {"this_property": ["r²SCAN single point with force-theorem magnetic anisotropy (6 atoms, 8×8×8 k-mesh, spin-polarised): 33 s on 4 vCPUs (Intel Xeon)."]}}